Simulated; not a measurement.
{"formula": "BaLa5S6", "space_group": "C2/m", "property": "optical response and colour of a metal", "method": {"name": "r²SCAN+rVV10", "program": "dft", "known_error": "In our tests on 21 metals, its reflectance near 633 nm missed the measured one by 4 percentage points in the median, but by 19 to 28 in copper, TiN and AuAl₂, and in an earlier test by 38 in VN."}, "notes": ["The spectrum is that of independent particles, without local fields or spin–orbit coupling. The free electrons' damping isn't calculated, but taken as 0.1 eV. The transitions between bands are smeared by 0.1 eV, and their lifetimes, which would smooth peaks and dips, are left out.", "A reflectance is a flat surface's at normal incidence, and the colour is that of its mirror reflection in daylight. They and ε are means over polarisations. The film is free-standing and has that mean ε, and the sunlight is AM1.5G. The sphere is far smaller than the wavelength, and a value for a range is a mean over photon energy. The dip is the lowest clear local minimum from 390 to 750 nm, and its place is only rough.", "r²SCAN+rVV10 misplaces the f levels of La, so the transitions from or to them are unreliable.", "The lowest plasmon is taken as the first energy at which ε₁ rises through zero with an ε₂ under 2, or under 5 if that zero is sharp. The strongest peak of energy loss can lie far higher. Over 8 eV ε₁ often grazes zero, so the plasmon can be many eV wide, and another zero could have counted. Its energy hasn't been tested against measurement."], "structure": {"cell": {"a": 7.273, "b": 12.591, "c": 7.275, "beta": 109.49}, "sites": [["Ba", "2a", 0, 0, 0], ["La", "2d", 0, 0.5, 0.5], ["La", "4g", 0, 0.333, 0], ["La", "4h", 0, 0.1632, 0.5], ["S", "4i", 0.2592, 0, 0.7463], ["S", "8j", 0.242, 0.3281, 0.7418]], "relaxed_in": "r²SCAN+rVV10", "starting_structure": "a calculated one from the Alexandria database"}, "values": {"unscreened_plasma_energy_of_free_electrons_eV": 4.63, "least_unscreened_plasma_energy_over_polarisations_eV": 4.47, "polarisation_of_plasmon_and_onset": "none, as they are those of the mean ε", "lowest_plasmon_eV": 11.45, "interband_onset_eV": null, "reflectance_percent": {"450 nm": 16, "550 nm": 18, "633 nm": 40, "650 nm": 48}, "permittivity_at_633_nm": {"ε1": -1.3, "ε2": 1.8}, "dip_in_reflectance": {"wavelength_nm": 390, "reflectance_percent": 5}, "interband_ε2": {"0.5 eV": 9.6, "0.75 eV": 3.2, "1 eV": 2.1, "1.25 eV": 1.5, "1.5 eV": 1.3, "2 eV": 1.6, "3 eV": 1.4, "5 eV": 3.6}, "plasmonic_quality_−ε1/ε2_at_633_nm": 0.69, "colour_CIELAB": {"L*": 54, "a*": 11, "b*": 10, "C*": 15}, "sunlight_absorbed_by_an_opaque_piece_percent": 42, "daylight_through_a_10_nm_film_percent": 76, "width_of_hyperbolic_range_eV": 0.0, "absorption_of_a_small_sphere_in_water_um2_per_um3": {"400 to 700 nm": 34, "700 to 1350 nm": 24}, "mean_interband_ε2_from_800_to_2500_nm": 2.7}, "ground_state": {"method": "r²SCAN+rVV10", "program": "dft", "energy_above_hull_meV_per_atom": 31, "magnetic_order": "none"}, "notes_on_the_results": {"notes": ["The free electrons' plasma energy is 4.63 eV (4.8 at 47° from c, 4.6 along b and 4.5 at 28° from a). The mean ε₁ first rises through zero at 2.10 eV, but with an ε₂ of 2.1 that is too damped to count as a plasmon. With such a loss a zero counts only if its width is under a fifth of its energy, and this one's width is 0.55 eV. The lowest zero that is sharp, or has little loss, is the plasmon at 11.45 eV.", "Up to 8 eV, the mean ε₂ of the transitions between bands has local peaks of 3.2 at 2.4 eV and 7.9 at 5.5 eV. It is already over 1 at 0.3 eV, the lowest energy that is looked at, so no onset is given. But it falls under 1 higher up. Counting only energies below 5 eV, it stays there longest from 3.20 eV, and that stretch ends at 3.77 eV. A clear window, in which it stays under 1 just above the plasmon, is looked for only where the plasmon lies under 5 eV.", "At 633 nm, depending on the polarisation, the reflectance runs from 38 to 41%, a contrast of 3 points.", "Between 0.5 and 5 eV, a small sphere of it in water absorbs with its most prominent peak at 1.74 eV, where its cross-section for each volume is 104 μm² per μm³ and ε is −3.4 + 1.7i. The sphere's plasmon needs ε₁ near −3.5 and a small ε₂."]}, "run_times": {"this_property": ["r²SCAN+rVV10 single point with independent-particle optics (12 atoms, 6×6×6 k-mesh, 206 bands, k·p interpolation between the k-points): 87 s on 16 vCPUs (AMD EPYC)."]}}